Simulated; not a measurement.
{"formula": "TiNi3", "space_group": "P6_3/mmc", "property": "relaxed structure and ground state", "method": {"name": "BEEF-vdW", "program": "VASP 6.6.1", "in_general": "The crystal is relaxed with density functional theory in VASP, a plane-wave PAW code, using BEEF-vdW, a nonlocal van der Waals functional that was trained on molecules, solids and surfaces, with spin. DFT starts from a learned potential's guess (PET-MAD or PET-OMat) where that lies near the starting structure, and from the starting structure too where the guess goes far. A few collinear magnetic orders are tried wherever a moment survives, and the relaxation keeps the starting symmetry unless such an order lowers it. All this is at 0 K, for perfectly ordered crystals, without zero-point energy, spin–orbit coupling or a Hubbard U. VASP gives the energies, forces and stresses, and our own optimiser moves the atoms and the cell, with the stress corrected for the finite cutoff."}, "values": {"volume_Å3_per_atom": 11.93, "density_g_per_cm3": 7.79, "formation_energy_eV_per_atom": -0.472, "band_gap_eV": 0.0, "magnetic_order": "none"}, "structure": {"cell": {"a": 5.129, "c": 8.381}, "sites": [["Ti", "2a", 0, 0, 0], ["Ti", "2c", "1/3", "2/3", 0.25], ["Ni", "6g", 0.5, 0, 0], ["Ni", "6h", 0.8288, 0.6576, 0.25]], "relaxed_in": "BEEF-vdW", "starting_structure": "a measured one from the Crystallography Open Database", "before_relaxation": {"space_group": "P6_3/mmc", "cell": {"a": 5.096, "c": 8.304}, "sites": [["Ti", "2a", 0, 0, 0], ["Ti", "2c", "1/3", "2/3", 0.25], ["Ni", "6g", 0.5, 0, 0], ["Ni", "6h", 0.8334, 0.6668, 0.25]]}}, "measured": ["Measured at an unlisted temperature: a = 5.096 Å and c = 8.304 Å (Zeitschrift für Kristallographie 101, 78, 1939; COD 1010452). Cells that old were often given in kX units, and so may be 0.2% too short. The relaxed volume is 2.2% larger. In the measured cell, the relaxed fractional coordinates put every atom within 0.05 Å of its measured place."], "notes_on_the_results": {"notes": ["Relaxed TiNi₃: space group P6_3/mmc, 16 atoms in the primitive cell, 11.93 Å³ per atom, 7.79 g/cm³", "Neighbours: Ti1 has 12 Ni (6 at 2.56 and 6 at 2.59 Å) [cuboctahedron]. Ti2 has 12 Ni (6 at 2.56 and 6 at 2.57 Å) [anticuboctahedron]. Ni1 has 8 Ni (4 at 2.55 and 4 at 2.56 Å) and 4 Ti (2 at 2.56 and 2 at 2.57 Å) [cuboctahedron]. Ni2 has 8 Ni (2 at 2.49, 4 at 2.55 and 2 at 2.63 Å) and 4 Ti (2 at 2.56 and 2 at 2.59 Å) [anticuboctahedron]. The shortest Ti–Ti distance is 3.63 Å.", "Formation energy: −0.472 eV per atom, from hcp Ti (space group P6_3/mmc) and ferromagnetic fcc Ni (space group Fm-3m).", "Magnetism: no moments. No lower state came from starting with parallel spins.", "Band gap (BEEF-vdW): none, as the valence and conduction bands overlap, by at least 0.62 eV. The density of states at the Fermi level, averaged over about 0.1 eV, is 0.21 per eV per atom."]}, "run_times": {"this_calculation": ["VASP, BEEF-vdW single point, 4 runs (16 atoms): from 93 s (48 k-points, spin-polarised, light settings) to 7.4 min (320 k-points) on 32 vCPUs, summing to 16 min.", "The learned potential PET-OMat, finite-difference Hessian to precondition DFT's relaxation, 2 runs (16 atoms): 8 to 11 s each on 4 vCPUs.", "VASP, BEEF-vdW relaxation, 2 runs (16 atoms, 3 steps): 11 min (144 k-points) and 11 min (320 k-points) on 32 vCPUs.", "VASP, BEEF-vdW single point with band energies (16 atoms, 320 k-points, bands at 294 k-points): 26 min on 32 vCPUs (AMD EPYC).", "Together these used 34 vCPU-hours."]}}